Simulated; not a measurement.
{"material": "amorphous Zn₆₄In₃₆ oxide", "nominal_atomic_percent": {"In": 16.51, "O": 54.13, "Zn": 29.36}, "how_its_cells_were_made": "The learned potential PET-MAD-S 1.6 cooled 6 melts of about 97 atoms (starting temperature 3000 to 3300 K) at 68 to 590 K/ps, with its pressure corrected to DFT's, to 45% of their starting temperature, and then to 300 K in a few ps. VASP, in r²SCAN+rVV10 without spin, then relaxed each glass's atoms and volume at 0 K. Springs kept the hot anions from pairing. So fast a quench leaves more disorder than a real glass has, and the composition may really crystallise or unmix.", "cell": "Number 4 of 6. One cell's values scatter about the glass's.", "atoms_in_the_cell": {"In": 16, "O": 53, "Zn": 29}, "structure": {"method": "A learned potential's quench, last relaxed in r²SCAN+rVV10 by our DFT code.", "cubic_cell_side_angstrom": 10.709, "positions_angstrom": {"In": [[1.88, 7.11, 7.29], [0.62, 9.15, 4.53], [10.63, 1.3, 6.06], [9.13, 3.6, 0.81], [2.89, 3.5, 1.6], [5.07, 7.48, 7.94], [5.96, 2.58, 1.0], [8.66, 1.2, 3.4], [0.77, 2.08, 9.17], [7.94, 7.93, 2.67], [2.92, 1.2, 4.47], [6.76, 4.31, 8.65], [2.74, 4.73, 9.25], [4.6, 4.46, 6.14], [4.32, 8.3, 4.64], [7.87, 9.27, 5.78]], "O": [[0.72, 5.82, 8.67], [1.74, 4.71, 2.91], [6.23, 9.85, 6.77], [0.87, 10.06, 2.62], [4.16, 2.26, 10.69], [4.85, 3.69, 2.46], [5.66, 6.2, 6.48], [6.75, 1.11, 4.48], [6.72, 4.18, 5.0], [9.6, 2.85, 9.64], [1.65, 10.64, 5.76], [8.43, 4.84, 7.44], [6.8, 6.44, 8.92], [5.18, 8.67, 9.59], [2.39, 2.93, 8.12], [2.59, 5.33, 6.08], [8.15, 7.19, 5.47], [7.51, 0.02, 9.65], [10.19, 0.54, 8.0], [8.52, 10.24, 2.18], [4.05, 10.25, 4.05], [3.05, 9.39, 0.62], [7.13, 2.3, 7.52], [2.74, 1.57, 2.38], [7.18, 3.69, 10.54], [3.6, 8.31, 6.59], [10.26, 2.33, 2.18], [9.32, 2.48, 4.88], [1.66, 3.79, 10.69], [4.68, 6.18, 0.58], [1.63, 7.04, 0.96], [6.47, 8.78, 3.97], [10.32, 8.69, 10.46], [7.51, 8.31, 0.64], [1.4, 2.51, 4.93], [5.64, 0.53, 1.54], [1.58, 9.05, 8.29], [9.53, 10.33, 5.04], [7.09, 6.04, 2.82], [9.77, 5.55, 0.77], [4.73, 4.05, 8.25], [4.43, 2.46, 5.43], [10.01, 7.79, 3.09], [9.87, 5.07, 3.82], [4.53, 6.27, 4.03], [8.73, 8.55, 7.81], [7.65, 2.87, 2.36], [0.28, 7.72, 6.07], [3.31, 6.65, 8.85], [10.67, 3.11, 7.21], [2.28, 7.87, 3.91], [4.35, 0.55, 7.86], [1.38, 0.73, 10.57]], "Zn": [[10.48, 9.31, 7.74], [0.93, 1.08, 1.7], [0.24, 3.46, 3.71], [10.15, 9.25, 1.59], [1.61, 3.72, 6.45], [3.45, 7.56, 10.67], [5.22, 5.66, 2.3], [5.86, 10.25, 8.69], [0.19, 6.72, 10.35], [4.1, 2.19, 8.74], [8.48, 1.43, 8.68], [2.93, 10.09, 7.22], [6.56, 6.23, 4.78], [2.58, 5.91, 4.12], [10.04, 4.49, 8.41], [6.2, 7.15, 10.62], [3.67, 0.49, 0.87], [2.17, 8.56, 2.11], [8.09, 4.47, 3.45], [9.91, 6.59, 4.92], [8.09, 6.75, 7.44], [5.84, 1.11, 6.39], [0.31, 6.0, 2.21], [8.51, 8.94, 9.7], [1.43, 9.56, 10.15], [5.8, 10.55, 3.36], [8.16, 3.35, 6.15], [5.81, 2.78, 3.96], [7.1, 10.28, 0.79]]}}, "density": {"method": "The volume that VASP's r²SCAN+rVV10 gave after the learned potential's quench.", "known_error": "It was 4% from the measured density (root mean square) in 45 oxide glasses and dense films.", "g_per_cm3": 6.19}, "thermal_conductivity": {"method": "Calculated by the harmonic theory of Allen and Feldman, in r²SCAN+rVV10 without spin, by our plane-wave PAW DFT code. That relaxed the cell's atoms again at its volume, to 0.003 eV/Å, and found its force constants by perturbation theory, at 500 eV and Γ. They were interpolated to 4×4×4 wavevectors, with the long-ranged forces of the Born charges. A mode's diffusivity sums its couplings to the others by the heat flux, and we gave that sum's delta function a Gaussian's standard deviation of 0.95 meV, which is four spacings of the lower half of the modes. The modes have Bose–Einstein statistics, and the structure is frozen at every temperature. Anharmonicity, the long free paths of sound waves, any electrons' heat and a film's interfaces are left out.", "known_error": "It usually reads low, and it failed its check on films. For about 55 bulk oxide glasses at room temperature, it gave a median 0.8 of the measured value, and 0.65 to 1.1 for eight in ten. About a quarter of those were measured as diffusivities, which we multiplied by our own heat capacities. For 19 oxide and nitride films the median was 0.8 too, but that range was 0.5 to 1.6, and it predicted the changes between one laboratory's films no better than assuming none. In–Zn and In–Ga–Zn oxides read 0.45 to 0.75, and no oxide of Hf or Zr could be checked. Other temperatures are nearly unchecked, and the cold values can be much lower still, as Si₃N₄'s was at 100 K.", "at_300_k_w_per_m_k": 0.775, "along_x_y_and_z_at_300_k_w_per_m_k": [0.747, 0.781, 0.796], "by_temperature_w_per_m_k": {"100 K": 0.466, "150 K": 0.594, "200 K": 0.679, "250 K": 0.736, "300 K": 0.775, "400 K": 0.82, "500 K": 0.844, "600 K": 0.858}}, "dielectric_response": {"method": "Perturbation theory in r²SCAN+rVV10 by our DFT code, on a shifted 2×2×2 mesh, with the ions' part from the harmonic modes at Γ. One soft mode can dominate that part in a cell.", "known_error": "These weren't themselves checked against measurements. In 356 oxide cells both constants were a median 2% above those of a method in VASP, whose static constant erred by about 25% against measured oxides. That one was 1.6 to 1.8 times too high for five of nine films with much La or Zr, and only 0.4 to 0.6 of the four highest measured constants, those of Nb₂O₅, SrTa₂O₆, LaLuO₃ and a bismuth borate.", "electronic_dielectric_constant": 4.57, "static_dielectric_constant": 14.6, "mean_born_charges_e": {"In": 3.19, "O": -2.12, "Zn": 2.11}}, "notes_on_the_results": {"remarks": ["1 of the 6 melts showed Bragg peaks at first, and ended amorphous only when cooled again, faster."]}, "run_times": ["r²SCAN+rVV10 relaxation, perturbation theory with a field and Allen–Feldman sums in our DFT code (98 atoms): 682 s on 16 vCPUs (AMD EPYC)."]}